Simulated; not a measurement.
{"formula": "CdZn3Se4", "space_group": "P-4m2", "property": "point defect", "of": {"defect": "Se vacancy", "site": ["Se", "2g", 0, 0.5, 0.1432]}, "method": {"name": "r²SCAN+rVV10 supercell at one k-point, searched from several starting structures in PBEsol, corrected for its size, and set against HSE06's band edges", "program": "VASP 6.6.1, with our DFT code for the band edges and the permittivity, and pydefect 0.10.1 for the correction", "known_error": "Seven anion vacancies' levels were 0.6 eV from measured ones on average; formation energies were 0.5 eV off for Schottky and Frenkel pairs, nearly all in halides, and a like calculation of neutral oxygen vacancies was 0.8 eV off."}, "notes": ["The remaining notes are on the crystal's structure and ground state.", "The gap in r²SCAN+rVV10 is typically 20 to 30% too narrow, by our tests."], "caution": "Some of these results are doubtful; see the notes after them.", "values": {"host_band_gap_eV": 2.11, "stable_charges": [2, 0], "further_charges_may_be_stable": true, "transition_levels": [{"charges": "+2/0", "above_valence_band_eV": 0.7, "below_conduction_band_eV": 1.4}], "formation_energy_with_fermi_level_at_valence_band_top_eV": {"+2": 0.01, "+1": 0.95, "0": 1.42}, "formation_energy_with_fermi_level_in_mid_gap_eV": 1.42, "growth_for_these_energies": {"favours_the_defect": "most", "chemical_potentials_from_elements_at_0_K_eV": {"Se": -1.45}, "in_equilibrium_with": ["the phases into which the crystal would decompose, in its place", "elemental Cd", "solid ZnSe from the Materials Project"]}, "opposite_growth": {"chemical_potentials_from_elements_at_0_K_eV": {"Se": 0.0}, "in_equilibrium_with": ["the phases into which the crystal would decompose, in its place", "elemental Se"], "adds_to_formation_energy_eV": 1.45}}, "structure": {"cell": {"a": 4.051, "c": 11.604}, "sites": [["Cd", "1a", 0, 0, 0], ["Zn", "1d", 0, 0, 0.5], ["Zn", "2f", 0.5, 0.5, 0.2616], ["Se", "2g", 0, 0.5, 0.1432], ["Se", "2g", 0, 0.5, 0.6192]], "relaxed_in": "r²SCAN+rVV10", "starting_structure": "a calculated one from the Alexandria database"}, "ground_state": {"method": "r²SCAN+rVV10", "program": "our DFT code", "energy_above_hull_meV_per_atom": 10, "magnetic_order": "none"}, "notes_on_the_results": {"notes": ["Charges from +2 to 0 were calculated, in a supercell of 64 atoms whose images lie 11.5 Å apart. There, at one mean-value k-point, away from Γ, VASP relaxed eight defect structures with PBEsol, and then, with r²SCAN+rVV10, the best at each charge that the defect held. A relaxation stops, often at its first step in the second functional, once it is predicted to gain under 4 meV more in the first or 8 meV in the second, and that gain is counted. One that runs out of steps may have up to 50 meV left. The size correction (after Kumagai and Oba) uses a static permittivity of 9.5 to 9.6 by axis. Of two sites it is on the one that is lowest at a charge of +2, by 0.02 eV in PBEsol. Its other charges were started only there, and on another site its levels may differ.", "Aligned by the mean electrostatic potential, HSE06's valence-band top lies 0.31 eV below r²SCAN+rVV10's, and its conduction-band bottom 0.26 eV above r²SCAN+rVV10's, whose gap is 1.54 eV with the supercell's settings. Unless it is said below, a deep level stays put while those edges move, so its depth changes by that edge's shift.", "The level (+2/0) takes more than one electron at once (negative U), and there the charge +1 lies 0.24 eV higher.", "At a charge of +2, its 2 nearest Zn (at first 2.45 Å away) move about 0.6 Å outwards, and its 2 nearest Cd (at first 2.62 Å away) move about 0.5 Å outwards. At a charge of 0, its 2 nearest Zn (at first 2.45 Å away) move by 0.3 to 0.5 Å outwards, and its 2 nearest Cd (at first 2.62 Å away) move about 0.75 Å inwards.", "These energies put the crystal 10 meV per atom above its competing phases of other formulas, which is within the functional's error, so it is taken as level with them, which narrows the chemical potentials' range or fixes them.", "At a charge of +2 the defect can capture an electron from the conduction-band bottom, which frees 1.16 eV. Its luminescence isn't settled, since with the atoms held the charge of +1 didn't stay on the defect, so these numbers are only for information. The atoms then move, by 14.6 amu^½ Å in mass-weighted distance, and give 1.14 eV to phonons, so the emission peaks at 0.02 eV. Of that relaxation, 0.09 eV is the correction for the cell's size, mostly for the ions' polarisation beyond it. The motion and its forces are only those within the cell. By the forces that set off that motion, the phonons' mean energy is 6 meV, and so the Huang–Rhys factor is 198. That makes the band 0.19 eV wide at half its height in the cold, and 0.57 eV at 300 K. The two states' parabolas cross 0.00 eV up, which is the classical barrier to capture without light. Any error in HSE06's gap passes into these energies. This capture is at the level (+2/+1), 0.94 eV above the valence-band top and 1.16 eV below the conduction-band bottom. That isn't among the levels above, since the state at a charge of +1 misses being stable by 0.24 eV where it comes nearest. In that state, with one unpaired electron and 42% of the atoms' spin on two Cd, its 2 nearest Zn (at first 2.45 Å away) move about 0.55 Å outwards, and its 2 nearest Cd (at first 2.62 Å away) move about 0.35 Å inwards.", "No run was made at a negative charge, since the search stops where PBEsol shows no level of the defect's own for more electrons, so such a state isn't ruled out. Not every starting structure settled in the search for a distortion that traps an electron at a charge of +2, so a lower state at a charge of +1 may have been missed."]}, "run_times": {"this_property": ["Our DFT code, r²SCAN single point, 2 runs (8 atoms): 9 s (50 k-points) and 14 s (196 k-points) on 4 vCPUs (AMD EPYC).", "Our DFT code, r²SCAN single point with band energies, 3 runs (8 atoms): from 7 s (50 k-points, bands at 3 k-points) to 16 s (50 k-points, bands at 58 k-points) on 4 vCPUs (AMD EPYC), summing to 33 s.", "Our DFT code, HSE06 single point (8 atoms, 50 k-points): 25 s on 16 vCPUs (AMD EPYC).", "Our DFT code, r²SCAN DFPT Γ-point phonons, permittivity and Born charges with their ground state (8 atoms, 100 k-points, 324-point k-mesh for the density and further k-points of its own for the field's response): 54 s on 16 vCPUs (AMD EPYC).", "pydefect, finite-size charge corrections, 9 runs: 2 to 3 s each on 4 vCPUs (AMD EPYC), summing to 26 s.", "Its runs, timed or not, include those on the perfect crystal, and any on an element, but not those behind its hull of competing phases."]}}